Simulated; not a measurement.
{"formula": "Ni2FeGeO6", "space_group": "P1", "property": "surface energy and band edges", "of": {"face": "(1 0 0)", "terminations": ["O, with Ni at 0.29 Å, O at 0.72 Å and Ge at 1.12 Å beneath it as cut", "O, with Fe at 0.36 Å beneath it as cut"]}, "method": {"name": "r²SCAN+U (U = 2.4 eV on Ni and 2.5 eV on Fe) on a slab", "program": "dft"}, "notes": ["The cut breaks 12.9 Ni–O (2.03 to 2.09 Å), 8.6 Fe–O (1.92 to 2.09 Å) and 4.3 Ge–O (2.02 Å) bonds per nm², for the two new faces together.", "The slab's two sides differ, so its energy and stress are their means, and any pair of numbers is in the order of the terminations.", "In the slab's middle, the orbitals that have a U started from the crystal's own filling. Near its faces they went on from a thinner slab's, which had started from that too. The free atoms were slightly shaken. The outer ions' other fillings weren't searched, and one may lie lower.", "The slab is bare and stoichiometric. A learned potential (PET-OMat) chose its cut and starting positions, from which r²SCAN+U relaxed it, with its middle held.", "The remaining notes are on the crystal's structure and ground state.", "In our tests on oxides, the gap in r²SCAN with a U missed measured ones by 0.5 eV on average, and was about as often too wide as too narrow.", "r²SCAN+U can choose the wrong magnetic order, or give one to a crystal that really has none."], "caution": "Some of these results are doubtful; see the notes after them.", "structure": {"cell": {"a": 4.903, "b": 4.94, "c": 5.297, "alpha": 62.76, "beta": 89.77, "gamma": 61.31}, "sites": [["Ni", "1a", 0, 0, 0], ["Ni", "1a", 0.4908, 0.0209, 0.4693], ["Fe", "1a", 0.2074, 0.5914, 0.6063], ["Ge", "1a", 0.6923, 0.6103, 0.0765], ["O", "1a", 0.0664, 0.1421, 0.2629], ["O", "1a", 0.2937, 0.1032, 0.7978], ["O", "1a", 0.4214, 0.5109, 0.2845], ["O", "1a", 0.5954, 0.512, 0.7916], ["O", "1a", 0.798, 0.797, 0.2692], ["O", "1a", 0.9008, 0.8094, 0.7978]], "relaxed_in": "r²SCAN+U (U = 2.4 eV on Ni and 2.5 eV on Fe)", "starting_structure": "a calculated one from the Alexandria database", "slab": {"atoms": 100, "thickness_A": 20.7, "surface_cell": {"a": 5.3, "b": 8.82, "gamma": 85.0}}}, "values": {"mean_surface_energy_J_per_m2": null, "ionisation_energy_eV": null, "electron_affinity_eV": null}, "ground_state": {"method": "r²SCAN+U", "program": "dft", "energy_above_hull_meV_per_atom": 69, "magnetic_order": "antiferromagnetic"}, "notes_on_the_results": {"notes": ["The slab, or the cell that it's set against, may not have kept the crystal's state of spins and orbitals, since the slab has under a quarter of that cell's gap. So its figures are unreliable, and none is given as a value."], "on_the_method": {"known_error": "None applies, since it gives no value."}}, "run_times": {"this_property": ["The learned potential PET-OMat, first guess at the structure, which DFT may not use (20 atoms): 13 s on 4 vCPUs (AMD EPYC).", "The learned potential PET-OMat, screening and relaxations of candidate slabs, 6 runs: from 46 s (at most 96 atoms, 1 face) to 3.4 min (at most 196 atoms, 5 faces) on 16 vCPUs, summing to 12 min.", "r²SCAN+U single point, 32 runs (spin-polarised): from 29 s (20 atoms, 180 k-points) to 45 min (100 atoms, 77 k-points, cell with vacuum) on 16 vCPUs, summing to 6.9 h.", "r²SCAN+U single point (100 atoms, 77 k-points, spin-polarised, cell with vacuum): 27 min on 32 vCPUs (Intel Xeon).", "r²SCAN+U relaxation in a fixed cell, 12 runs (spin-polarised): from 2.2 min (20 atoms, 162 k-points, 6 steps) to 42 min (100 atoms, 35 k-points, cell with vacuum, 11 steps) on 16 vCPUs, summing to 2.3 h.", "r²SCAN+U single point with band energies, 4 runs (spin-polarised): from 15 s (20 atoms, 96 k-points, bands at 1 k-point) to 30 min (100 atoms, 77 k-points, bands at 29 k-points, cell with vacuum) on 16 vCPUs, summing to 57 min.", "HSE06 single point with band energies (20 atoms, 40 k-points, bands at 3 k-points, spin-polarised): 57 s on 16 vCPUs (AMD EPYC).", "HSE06 single point, unfinished, 2 runs (60 atoms, 12 k-points, spin-polarised, cell with vacuum): 15 to 20 h each on 16 vCPUs (Intel Xeon).", "HSE06 single point, unfinished (60 atoms, 15 k-points, spin-polarised, cell with vacuum): 15 h on 32 vCPUs (Intel Xeon).", "Together these used 1221 vCPU-hours.", "These runs were for 7 cuts of its faces together."]}}